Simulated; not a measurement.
{"formula": "Na2Ni2USe4", "space_group": "P-1", "property": "band gap", "method": {"name": "HSE06, without phonons or spin–orbit coupling", "program": "dft", "known_error": "We have no test on such magnets, and in our tests on four magnetic dioxides of actinides HSE06 missed the measured gap by 0.3 eV on average."}, "notes": ["The least direct gap is taken within one spin.", "HSE06 can open a false gap in a magnetic chalcogenide, pnictide or intermetallic compound of V, Cr, Fe, Co or Ni that is really a metal, or make a real gap far too wide: in one of our tests three times the measured one.", "HSE06 with spin–orbit coupling isn't set up here for magnets.", "Spin–orbit coupling, which is left out, splits a partly filled f shell, and may change this gap markedly.", "Coordinates of k are in the reciprocal axes of the conventional cell.", "The remaining notes are on the crystal's structure and ground state.", "A partly filled 5f shell has several states in r²SCAN, and a calculation can end in one that is up to 0.1 eV per atom above the lowest, with another gap and another ranking of the magnetic orders. In our tests, r²SCAN's volumes for metals with moments on uranium ran from 4% too small to 7% too large. An order of the 5f electrons can distort a crystal far more here than it really does: in our tests it strained a cubic one by 3.5%.", "DFT can miss strong correlation in the 5f bands of uranium, so the real states at the Fermi level may be quite different.", "r²SCAN can give a metal moments that are too large, or that the real one lacks, and can choose the wrong order."], "caution": "The crystal's structure or ground state is in some doubt; see the notes after the results.", "values": {"band_gap_eV": 1.63, "gap_type": "indirect", "valence_top_at": "zone-boundary point k = (0, 0.5, −0.5)", "conduction_bottom_at": "Γ", "least_direct_gap_eV": 1.69, "least_direct_gap_at": "Γ", "band_gap_with_spin_orbit_eV": null}, "structure": {"cell": {"a": 3.945, "b": 7.483, "c": 7.518, "alpha": 111.42, "beta": 91.55, "gamma": 105.01}, "sites": [["Na", "2i", 0.133, 0.2647, 0.5671], ["Ni", "2i", 0.3403, 0.6184, 0.0024], ["U", "1a", 0, 0, 0], ["Se", "2i", 0.1958, 0.4191, 0.203], ["Se", "2i", 0.489, 0.9572, 0.2507]], "relaxed_in": "r²SCAN", "starting_structure": "a calculated one from the Alexandria database"}, "ground_state": {"method": "r²SCAN", "program": "dft", "energy_above_hull_meV_per_atom": 81, "band_gap_eV": 0.0, "band_gap_with_spin_orbit_eV": 0.0, "magnetic_order": "ferrimagnetic", "kind_of_order_is_decided_in_this_method": false}, "notes_on_the_results": {"notes": ["Both edges belong to the spin of the negative moments.", "The structure was relaxed as a metal's, since r²SCAN leaves it no gap.", "The remaining notes are on the crystal's structure and ground state.", "The crystal's relaxation began in space group C2/m with 9 atoms in the primitive cell, and didn't keep that symmetry.", "The ground state's moments on uranium are the spins alone, without the orbital moments that spin–orbit coupling brings. The real moments on uranium, and their order, may be quite different, and in many such metals they vanish."]}, "run_times": {"this_property": ["HSE06 single point with band energies, 2 runs (9 atoms, 96 k-points, bands at 9 k-points, spin-polarised): 42 to 68 min each on 16 vCPUs (Intel Xeon).", "PBEsol+U single point, 2 runs (9 atoms, 16 k-points, spin-polarised): 33 s to 4.7 min each on 4 vCPUs (Intel Xeon).", "PBEsol+U search for the lowest filling of the orbitals (9 atoms, 16 k-points, spin-polarised, light settings): 2.2 min on 4 vCPUs (Intel Xeon).", "Together these used 30 vCPU-hours."]}}